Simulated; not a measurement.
{"molecule": "Mg(EtCp)", "what": "The cross section and rate for the ionisation of (ethylcyclopentadienyl)magnesium by electrons, with its polarisability, in the gas", "formula": "C7H9Mg", "ligands": {"EtCp": "ethylcyclopentadienyl"}, "about": "Each species is calculated as one molecule in vacuum, in its lowest form found. Molecules are chosen to fill series, and some have never been made.", "series": ["The ions of M(EtCp), in the gas", "The ions of MgX, in the gas"], "method": {"structure": "The lowest form found of the neutral, a doublet, from starts that the learned potential OrbMol-v2 proposed. It was relaxed in ωB97X-D3(BJ), in PySCF.", "cross_section": "The binary-encounter-Bethe (BEB) model of Kim and Rudd (Phys. Rev. A 50, 3954), a formula with no fitted constant, on the binding and kinetic energies of Hartree–Fock orbitals from PySCF 2.15.1. Those are in def2-TZVP. The level with the largest share (97%) of the orbital that ωB97X-D3(BJ)'s ion lacks is moved to ωB97M-V's vertical ionisation energy, as is any that lies above that, and the others keep Hartree–Fock's energies, which are often too deep. The rates depend strongly on those levels, so they're rougher than the peak. It's the total over all the ions that a collision gives, but leaves out excitation followed by autoionisation. Orbitals of like energies are listed together. Atoms beyond Ne have that basis uncontracted, and SBKJC core potentials, after Huo and Kim (Chem. Phys. Lett. 319, 576). Ionisation from those cores is left out.", "on_G₀W₀'s_levels": "The same sum, on ωB97X-D3(BJ)'s orbitals in that basis, with their binding energies from PySCF's G₀W₀ (density-fitted, by analytic continuation), and with no level moved. Each estimates a band of the photoelectron spectrum, without spin–orbit coupling, though beyond about 20 eV a real band often breaks up into satellites. Levels that DFT puts deeper than 40 eV only keep DFT's energies, and are marked so. A level's make-up is Löwdin's, in the free atoms' orbitals. Each spin has levels of its own, which only roughly stand for the ion's multiplets.", "dipole_and_polarisability": "ωB97M-V without its VV10 term, in PySCF, with all electrons in x2c-TZVPPall and diffuse functions. The polarisability is the electronic part alone, from the dipole in small static fields."}, "checks_against_measurements": ["On 13 measured peak cross sections of main-group molecules (etchants, CO2 and halides of Si, Ga, Ge and Sn), BEB on Hartree–Fock's levels is off by a mean of 1.54 Å² (20.6%), and it misses the limits that were set beforehand (20% in values, 50% in their differences, and 85% of those with the right sign). Its mean signed error is -9.8%, and its largest is 3.71 Å². Its differences between related molecules are 38% off, and 10 of the 11 that are clearly not zero have the right sign. On those 13, BEB on G₀W₀'s levels is off by 22.7%, and misses the limits too. On 7 more (alcohols, oxides of nitrogen and C2H2), which are too few to judge, the two are off by 12.5% and 20.6%, or 16.1% and 19.5% with a rough value for SiMe4.", "The rates, and the cross sections away from the peak, aren't checked.", "On 240 measured photoelectron bands up to 20 eV, of 50 small closed-shell molecules with no metal (matched in order), G₀W₀ is off by a mean of 0.24 eV (1.6%) and at most 1.0 eV, which passes the limit of 3% that was set beforehand. On 58 measured first bands of closed shells, many with heavy atoms, G₀W₀ is off by a mean of 0.15 eV (1.3%) and at most 0.5 eV, which passes the limit of 3% that was set beforehand. Radicals' aren't checked.", "On 16 measured polarisabilities (of hydrides, halides, three metallocenes and OsO4), ωB97M-V is off by a mean of 0.31 Å³ (3.6%), which passes the limit of 6% that was set beforehand, as do its trends. It had no case like this one, so this counts as unchecked."], "vertical_ionisation_energy_eV": {"ωB97M-V": 6.49, "PBE0-D3(BJ)": 6.68, "r²SCAN-D4": 6.69, "B2GP-PLYP-D3(BJ)": 6.63, "CCSD(T)": 6.65}, "Hartree–Fock_orbitals_[binding_eV,kinetic_eV,electrons]": [[6.7, 6.2, 1, "moved to the ionisation energy"], [8.4, 28.8, 2], [8.7, 27.0, 2], [12.9, 32.0, 2], [13.2, 35.7, 2], [13.8, 30.5, 2], [14.3, 33.8, 4], [14.8, 34.1, 2], [14.9, 27.4, 2], [15.9, 27.7, 2], [16.5, 25.6, 2], [18.4, 29.6, 2], [19.5, 32.6, 2], [20.1, 34.6, 2], [22.9, 36.0, 2], [25.8, 40.3, 4], [28.5, 36.1, 2], [31.8, 37.3, 2], [305.5, 435.9, 14]], "BEB_cross_section_Å²": {"8 eV": 0.635, "10 eV": 1.96, "12 eV": 3.31, "15 eV": 5.25, "20 eV": 9.17, "30 eV": 14.6, "50 eV": 18.7, "70 eV": 19.2, "100 eV": 18.3, "200 eV": 14.1, "500 eV": 8.11, "1000 eV": 4.88}, "its_peak": {"eV": 66, "Å²": 19.3}, "BEB_rate_coefficient_for_Maxwellian_electrons_m³_per_s": {"kT = 2 eV": {"value": 2.1e-15, "with_the_methods'_highest_and_lowest_ionisation_energies": [1.9e-15, 2.1e-15]}, "kT = 3 eV": {"value": 9.8e-15, "with_the_methods'_highest_and_lowest_ionisation_energies": [9.2e-15, 9.8e-15]}, "kT = 5 eV": {"value": 4.2e-14, "with_the_methods'_highest_and_lowest_ionisation_energies": [4e-14, 4.2e-14]}, "kT = 10 eV": {"value": 1.6e-13, "with_the_methods'_highest_and_lowest_ionisation_energies": [1.6e-13, 1.6e-13]}}, "on_G₀W₀'s_levels": {"G₀W₀_levels_[binding_eV,kinetic_eV,electrons,make-up]": [[6.8, 6.7, 1, "86% Mg 3s"], [8.4, 30.8, 2, "96% C 2p"], [8.6, 28.8, 2, "98% C 2p"], [12.0, 32.9, 2, "60% C 2p, 39% H 1s"], [12.2, 36.6, 2, "74% C 2p, 24% H 1s"], [12.8, 32.3, 2, "82% C 2p"], [13.1, 34.3, 4, "73% C 2p, 24% H 1s"], [13.4, 35.1, 2, "70% C 2p, 27% H 1s"], [13.6, 27.9, 2, "80% C 2p"], [14.5, 27.3, 2, "78% C 2p"], [15.4, 26.3, 2, "62% C 2p, 31% H 1s"], [16.6, 31.0, 2, "64% C 2p, 21% H 1s"], [17.5, 32.1, 2, "53% C 2p, 25% H 1s"], [17.9, 35.2, 2, "52% C 2p, 23% C 2s"], [20.3, 36.9, 2, "38% C 2s, 31% C 2p"], [22.1, 41.1, 4, "54% C 2s, 30% C 2p"], [24.5, 36.8, 2, "60% C 2s, 20% H 1s"], [26.7, 37.9, 2, "66% C 2s, 24% C 2p"], [279.5, 435.5, 14, "99% C 1s", "DFT's"]], "BEB_cross_section_Å²": {"8 eV": 0.422, "10 eV": 1.71, "12 eV": 3.01, "15 eV": 5.59, "20 eV": 10.2, "30 eV": 16.4, "50 eV": 20.8, "70 eV": 21.3, "100 eV": 20.2, "200 eV": 15.5, "500 eV": 8.87, "1000 eV": 5.32}, "its_peak": {"eV": 65, "Å²": 21.4}, "BEB_rate_coefficient_for_Maxwellian_electrons_m³_per_s": {"kT = 2 eV": 1.9e-15, "kT = 3 eV": 9.4e-15, "kT = 5 eV": 4.3e-14, "kT = 10 eV": 1.8e-13}, "agreement": "Its first level, at 6.83 eV, is 5% above ωB97M-V's vertical ionisation energy. Its peak is 11% above that on Hartree–Fock's levels, and its rate at kT = 3 eV is 3% below theirs."}, "in_ωB97M-V": {"dipole_moment_D": 0.56, "mean_polarisability_Å³": 18.5}, "atoms_in_ωB97X-D3(BJ)_Å": "Mg 0.000 0.000 0.000; C -1.841 0.810 -1.196; C -2.275 0.580 0.140; C -3.393 -0.338 0.570; C -4.758 0.359 0.546; C -1.541 1.463 0.981; C -0.665 2.237 0.168; C -0.850 1.833 -1.180; H -2.229 0.305 -2.083; H -3.191 -0.716 1.586; H -3.420 -1.222 -0.089; H -4.994 0.722 -0.467; H -4.764 1.231 1.219; H -5.563 -0.324 0.862; H -1.657 1.550 2.063; H 0.017 3.015 0.517; H -0.338 2.244 -2.051", "run_times": ["ωB97X-D3(BJ) relaxations of a neutral species, with its vibrations, and its single points in four functionals and with spin–orbit coupling, and its ions at that structure, its Hartree–Fock orbitals and its dipole in small fields, in PySCF (17 atoms): 603 s on 8 vCPUs (Intel Xeon).", "ωB97X-D3(BJ) single points of a neutral and its cation, with the neutral's Hartree–Fock orbitals and G0W0 levels, in PySCF (17 atoms): 123 s on 8 vCPUs (Intel Xeon)."]}